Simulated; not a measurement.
{"film": "amorphous Ga–Zn oxide (Ga:Zn = 1:2)", "defect": "one F in place of an O", "series": "F atoms in place of O in amorphous Ga–Zn oxide (Ga:Zn = 1:2), from site to site", "method": "Plane-wave PAW DFT in our DFT code, at the one k-point (¼, ¼, ¼) and at the film's own fixed lattice. r²SCAN found the structures, with the middle of a smooth cutoff at 330 eV in the searches and then at 540 eV. HSE06, DD-PBE0 and HISS are single points at those structures, at 510 eV. DD-PBE0 has 1/ε∞ = 0.302 of exact exchange, by the film's calculated ε∞, and HISS is a double range-separated hybrid. An even number of electrons was relaxed without spin, and then tested for a lower magnetic state in r²SCAN, but not in the hybrids. \"HSE06, relaxed\" is no single point, but has each structure converged again in HSE06. At each charge DFT relaxed starting structures about the site. Where a first round of those gave a form of the wanted sort, with an even number of electrons, a learned potential proposed more. The lowest form of that sort was taken, which needn't be the lowest in the cell. Where hops were searched, it then settled, step by step, into any lower minimum that it reaches with its charge kept, either over less than 0.2 eV or, if that minimum is no hop away, by a way no higher than its lowest hop. The film wasn't annealed about it. At +1 it's the ion F⁻ at the chosen O's site, or within 2.5 Å of it. At −1, r²SCAN searched for a form that traps two further electrons on metals, of which one lies within 4.2 Å of that site or of the ion. Where there is none, or the level (+1/−1) lies over the conduction edge, it's a shallow donor as far as this search shows, and any such trap is at most metastable. Its starts had the ion at or beside its site, so that form and level are for an ion that has had no time to diffuse away. Parting into a neutral vacancy and a distant ion is often lower, and is estimated apart, where both were calculated. That adds the vacancy's formation energy to that of the added ion that is its cell's lowest in r²SCAN, with no interaction or barrier. Charge 0 wasn't searched, since all three traps of one electron that we tested gave it to the band in a larger cell. A formation energy has the Fermi level at the same method's conduction edge, counts F from ½F₂ and O from ½O₂ at rest, and has Kumagai and Oba's correction for a charge's images. A level (q/q′) is the Fermi level at which those charges' lowest forms tie. Unless they say otherwise, levels are counted from the same method's conduction edge in the perfect cell, with its atoms at rest, so a positive one is in the band. The valence edge is that cell's highest filled level, and a level under it means that the holes would rather be in the band. Two charges' forms may lie at different places, and what is calculated from both then includes the energy of that move. The edges are from a 2×2×2 mesh through Γ. Electrons that spread over more than a quarter of the atoms are the band's, and give no value. Atoms' charges and spins, lengths and harmonic wavenumbers are r²SCAN's, the last with all but the defect's own atoms held. A free energy adds the ideal gases, those atoms' modes and an O₂'s spin states, less the chosen O's three modes for each O of the film that those atoms include or replace, and no other change in the film's vibrations or edges. To see whether the glass itself had relaxed, each of r²SCAN's forms was undone and relaxed, which can miss a gain. A form one hop away wasn't, and may include one. It's the end of a hop that was recorded, and others may end lower. In, Ga and Zn count as bonded to O, F or N within 2.65, 2.35 and 2.5 Å, and to Cl within 0.35 more. Two anions are bonded within 2.1 Å, or 2.3 with Cl. A metal's count of O leaves out an added O₂. Its bond to O is broken or made if it passes that length by 0.15 Å on both sides. Coordinates are in Å from the middle of the defect's anions, or from the O that has most of a lone hole, as are a form's distances to the chosen site and to other forms. The film's change leaves out any atom that is added or taken out, with its bonds.", "film's_making": "The film is modelled by 7 cubic, periodic and stoichiometric cells of 156 atoms, with no surface and no hydrogen of their own. A learned potential cooled each from a melt, at 30 K/ps from 1,900 to 700 K, at no pressure. Most compositions were cooled more slowly, but those like this one then tend to crystallise. 1 more of this film's cells was dropped for beginning to crystallise. r²SCAN relaxed the cells to zero pressure, though a cube keeps a shear stress of about 1 GPa, and aged them: it put a vacancy (neutral, and +2) or a proton at each O, or a hydride beside each metal atom, relaxed, undid that and relaxed again, and kept any form that was over 0.04 eV lower with no O–O or metal–metal bond. A wider search can still find lower ones. A sputtered or ALD film isn't made so, and its structure may differ.", "known_errors": "At 30 sites of ten such defects in three compositions, r²SCAN's search was repeated with up to twice the starts and other random shakes. Of their 55 forms, 51 kept their energy within 0.05 eV. The other four differed by 0.3 to 0.5 eV (20 to 35% of r²SCAN's mean gap), two each way, so a search can miss a lower form. The two that fell were among the five traps beside F or Cl, so the level (+1/−1) may well be too high, there by 0.15 eV. In cells four times as large, relaxed again in r²SCAN at the lower cutoff and with no new search, 55 formation energies moved by 0.13 eV, and 39 levels by 0.12 (root mean squares; both about 9% of that gap). Those of charged added O, of two holes and of two trapped electrons moved by up to 0.5. At the same structures, 16 r²SCAN levels differed in VASP by 0.04 eV, and 47 formation energies by 0.08 (root mean squares; 3 and 6% of that gap). From each method's conduction edge, 27 two-electron levels of added O, and of N, F or Cl in an O's place, lay on average 0.60 eV higher in r²SCAN than in the RPA with G₀W₀'s edge, and 0.42 higher in HSE06 (20 and 14% of G₀W₀'s gap). DD-PBE0's and HISS's differed from the RPA's by 2 and 4% of it (root mean squares).", "lab_check": "No energy or level of this defect in an amorphous film was compared with a measurement, so those and their trends with composition are unchecked. In crystals, the enthalpies of making ZnF₂ and GaF₃ from their metals' oxides and F₂, with O₂ given off, were compared with measured ones, at 298 K and with r²SCAN's harmonic modes. HSE06's were 2.5% off (0.05 eV for each F; a root mean square), within our bar of 0.2 eV, r²SCAN's and DD-PBE0's 3%, and HISS's 6%. In crystalline In₂O₃ and ZnO, r²SCAN's search found no form that traps further electrons. That agrees with measured films of In₂O₃ and (Mg,Zn)O, in which F is a shallow donor, though most of their F gives no carrier. HSE06's gap of amorphous InGaZnO₄ is 21% under measured ones, and DD-PBE0's and HISS's are 8 to 9% over.", "cell": {"atoms": "Ga24 Zn48 O84", "side_Å": 12.62, "film's_density_g/cm³": 5.14}, "site": "cell 7, site 107 (GaZn3), an O that was chosen at random, apart from its cell's others", "that_O_in_the_perfect_film": {"its_metals_(and_how_many_O_each_has)": "Ga at 1.85 Å (4 O), Zn at 2.01 Å (4 O), Zn at 2.01 Å (4 O), Zn at 2.10 Å (4 O)", "Bader_charge_e": -1.31, "electron's_potential_energy_over_the_mean_at_O_eV": -0.3, "atoms_within_3.5_Å_of_it_xyz": "O 0.00 0.00 0.00; Ga -1.57 0.30 0.94; Zn 1.66 0.98 0.55; Zn 0.92 -1.73 0.47; Zn -0.96 0.45 -1.81; O -2.63 0.52 -0.60; O 2.71 -0.84 0.63; O 1.39 0.96 2.48; O -1.51 1.99 1.73; O 0.40 -2.93 -0.84; O -2.28 -1.25 1.67; O -0.44 -0.98 -3.04; O 1.71 2.74 -0.22; O -0.03 1.76 -2.79; O 0.63 -2.45 2.26; Ga -0.71 -2.57 -2.24"}, "cell's_gap_eV": {"r²SCAN": 1.58, "HSE06": 2.79, "DD-PBE0": 4.0, "HISS": 3.7, "HSE06, relaxed": 2.82}, "calculated_static_permittivity_in_the_correction": 10.6, "charges": [{"charge": "+1", "starting_structures": "23", "it_is": "a fluoride ion", "its_anions": [{"atom": "F", "its_metals_(and_how_many_O_each_has)": "Ga at 1.90 Å (3 O), Zn at 2.17 Å (3 O), Zn at 2.19 Å (3 O)", "Bader_charge_e": -0.8}], "from_the_chosen_site_Å": 0.16, "film's_change": {"furthest_move": "Zn by 0.71 Å", "move_over_0.5_Å": "1 Zn", "bonds_made": "1 Zn–O"}, "atoms_within_3.5_Å_xyz": "F 0.00 0.00 0.00; Ga -1.70 0.34 0.78; Zn 1.07 -1.86 0.35; Zn 1.88 1.04 0.46; O -2.66 0.58 -0.79; O 2.72 -0.80 0.47; O 1.40 0.98 2.32; Zn -1.53 0.62 -2.40; O -1.51 2.00 1.55; O -2.31 -1.23 1.48; O 0.38 -2.80 -1.04; O 1.72 2.72 -0.38; O 0.64 -2.44 2.12; O -0.60 -0.88 -3.24; O -0.13 1.79 -2.96; Zn 1.29 -0.85 3.13", "its_own_atoms'_wavenumbers_cm⁻¹": [420, 238, 206], "formation_energy_eV": {"r²SCAN": -0.39, "HSE06": -0.05, "DD-PBE0": 0.45, "HISS": 0.32, "HSE06, relaxed": -0.03}, "of_which_the_images'_correction_in_r²SCAN_eV": 0.14, "to_add_for_a_free_energy_eV": {"against": "1 bar of F₂ and 0.2 bar of O₂", "100 °C": -0.07, "250 °C": -0.1, "400 °C": -0.13}}, {"charge": "−1", "starting_structures": "51, of which 18 shared their charge with a band, or had no bond to hold it", "it_is": "a fluoride ion, with two electrons trapped near it", "its_anions": [{"atom": "F", "its_metals_(and_how_many_O_each_has)": "Ga at 1.87 Å (3 O), Zn at 2.16 Å (3 O), Zn at 2.28 Å (3 O)", "Bader_charge_e": -0.81}], "trapped_electrons": {"of_the_highest_filled_level": "Zn with 3 O has 27% (and gains 0.65 e), Zn with 3 O has 22% (and gains 0.49 e)", "closest_of_those_metals": "Zn–Zn at 2.45 Å, against 3.57 in the perfect film"}, "from_the_chosen_site_Å": 0.38, "film's_change": {"furthest_move": "Zn by 2.51 Å", "move_over_0.5_Å": "5 Zn and 3 O", "bonds_broken": "4 Zn–O", "bonds_made": "5 Zn–O"}, "atoms_within_3.5_Å_xyz": "F 0.00 0.00 0.00; Ga -1.63 0.60 0.68; Zn 1.12 -1.82 0.29; Zn 2.09 0.88 -0.20; O 1.79 1.12 1.81; O -2.22 -0.98 1.43; O 0.47 -2.58 -1.21; O -2.72 0.76 -0.77; O -1.27 2.26 1.43; O 2.87 -1.02 0.43; O 0.69 -2.28 2.09; Zn 1.64 0.81 -2.61; Zn 1.38 -0.54 2.85; Zn 0.66 2.74 1.62; Ga -0.58 -2.01 -2.60; O 0.02 -0.47 -3.39", "its_own_atoms'_wavenumbers_cm⁻¹": [452, 222, 177], "trapped_electrons'_Kohn–Sham_level_from_the_conduction_edge_eV": {"r²SCAN": -0.76, "HSE06": -1.42, "DD-PBE0": -2.46, "HISS": -1.92, "HSE06, relaxed": -1.46}, "formation_energy_eV": {"r²SCAN": 0.16, "HSE06": -0.09, "DD-PBE0": -0.57, "HISS": -0.31, "HSE06, relaxed": -0.11}, "of_which_the_images'_correction_in_r²SCAN_eV": 0.06, "to_add_for_a_free_energy_eV": {"against": "1 bar of F₂ and 0.2 bar of O₂"}}], "between_the_charges'_forms_in_r²SCAN_Å": {"+1 and −1": 0.3}, "levels_from_the_conduction_edge_eV": {"(+1/−1)": {"r²SCAN": 0.27, "HSE06": -0.02, "DD-PBE0": -0.51, "HISS": -0.32, "HSE06, relaxed": -0.04}}, "stablest_of_these_charges_at_the_conduction_edge,_before_any_hop": {"r²SCAN": "+1", "HSE06": "−1", "DD-PBE0": "−1", "HISS": "−1", "HSE06, relaxed": "−1"}, "those_methods_agree_on_it": false, "notes": ["In r²SCAN it's a shallow donor here, unless the ion can leave its site behind, and this form at −1 is at most metastable."], "note_on_the_runs": "A run of rough relaxations has up to four, with the time of all and the steps of the longest.", "run_times": ["rough r²SCAN relaxations of a search, in our DFT code, 31 runs (156 atoms): 96 to 1,855 s each on 4 vCPUs (AMD EPYC, Intel Xeon).", "relaxations with a learned potential, and not DFT (156 atoms): 5 s on one shared H100.", "r²SCAN relaxation and single point, in our DFT code, 2 runs (156 atoms): 141 to 191 s each on 8 vCPUs (AMD EPYC).", "single points in HSE06, DD-PBE0, HISS, with the search for lower states, in our DFT code, 2 runs (156 atoms): 38 to 40 s each on one H100.", "HSE06 relaxation and single point, in our DFT code, 2 runs (156 atoms): 22 to 23 s each on one H100.", "r²SCAN force constants by finite differences, in our DFT code, 3 runs (156 atoms): 185 to 570 s each on 8 vCPUs (AMD EPYC, Intel Xeon).", "the molecule F₂ in each method, with its modes, in our DFT code (2 atoms): 195 s on 8 vCPUs (AMD EPYC).", "the molecule O₂ in each method, in our DFT code (2 atoms): 43 s on one H200.", "rough r²SCAN relaxations of a search, in our DFT code (156 atoms): 7 s on one H200.", "r²SCAN relaxation and single point, in our DFT code (156 atoms): 10 s on one H200.", "single points in HSE06, DD-PBE0, HISS, with the search for lower states, in our DFT code (156 atoms): 34 s on one H200.", "HSE06 relaxation and single point, in our DFT code (156 atoms): 20 s on one H200.", "single points in r²SCAN, HSE06, DD-PBE0, HISS, with the search for lower states, in our DFT code (156 atoms): 102 s on one H200.", "single points in HSE06, with the search for lower states, in our DFT code (156 atoms): 30 s on one H200."]}